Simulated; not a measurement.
{"formula": "LiPr2(CN2)2F3", "space_group": "C2/c", "property": "lattice thermal conductivity", "of": {"temperature_K": 600}, "method": {"name": "the phonons' Boltzmann equation with three-phonon, four-phonon and isotope scattering, and wave-like tunnelling between branches, on forces from r²SCAN", "program": "Our DFT code, phono3py 4.13 and FourPhonon 1.3, with our own scripts for the force constants", "known_error": "In our tests near 300 K, some in PBEsol, crystals that were too anharmonic for this method or had imaginary modes came out at 0.3 to 4 times the measured value."}, "notes": ["The crystal is taken as perfectly ordered, and any mixing of its elements on one kind of site, as in a solid solution, would usually lower the conductivity, and greatly if their masses differ widely.", "An element's sites are numbered in the order in which the structure lists them.", "Wavevectors q are in the reciprocal axes of the conventional cell.", "Our tests of these vibrations against measurement had no crystal with a partly filled 4f shell in the core.", "The remaining notes are on the crystal's structure and ground state.", "Pr is calculated as trivalent, with its 4f electrons held in the core, so their moment and levels are left out. Its PAW file is pslibrary's, regenerated with an added f projector that was set by agreement with VASP.", "Pr's filled 4f level can really lie above the anions' bands, and narrow the gap greatly.", "The gap in r²SCAN is usually too narrow, unless a real 4f level lies inside it."], "caution": "Some of these results are doubtful; see the notes after them.", "structure": {"cell": {"a": 11.631, "b": 6.591, "c": 8.531, "beta": 115.26}, "sites": [["Li", "4e", 0, 0.0947, 0.25], ["Pr", "8f", 0.2133, 0.4953, 0.3322], ["C", "8f", 0.0241, 0.2504, 0.9528], ["N", "8f", 0.086, 0.2017, 0.6331], ["N", "8f", 0.1364, 0.2997, 0.0362], ["F", "4e", 0, 0.3929, 0.25], ["F", "8f", 0.1862, 0.1227, 0.3654]], "relaxed_in": "r²SCAN", "starting_structure": "a calculated one from the Materials Project"}, "values": {"conductivity_W_per_m_K": null}, "ground_state": {"method": "r²SCAN", "program": "our DFT code", "energy_above_hull_meV_per_atom": 0, "magnetic_order_without_4f_moments": "none"}, "notes_on_the_results": {"notes": ["The conductivity isn't settled, since the calculation gives its phonons a mean width of 11.3% of their frequencies, which is too wide for the method, whose limit is 8%. That width may be the method's error, since the crystal has stiff bonds, with phonons up to 2190 cm⁻¹, and where such bonds swing, as in a molecular ion, this method can overstate four-phonon scattering. Without four-phonon scattering, whose calculated rates are unsure once they are so high, the mean width would be 5.1%. The fitted force constants give no imaginary phonon.", "The solution itself came to 1.35 W/(m K), as a mean over directions. That and the figures below may be far off, and count as no values. In our tests, crystals that were too anharmonic mostly came out at 0.4 to 0.9 times their measured conductivities, but CuI at 4 times. The force constants were fitted to the forces in 70 randomly displaced supercells, with Born charges found by perturbation theory in our DFT code with r²SCAN.", "By direction, the solution came to 1.34 W/(m K) along a, 1.29 along b and 1.23 along c, and its principal values are 1.15, 1.29 and 1.60. The lowest lies 25° from c.", "The heat capacity is 2.95 MJ/(m³ K). In displacements as large as classical thermal motion's, the cubic forces are 21% of the harmonic ones. The strongest bonds set that figure, which says little of a loosely held atom. Over all the modes, most of which carry little heat, the phonons' widths are on average 11.3% of their frequencies, and would be 5.1% without four-phonon scattering. Four-phonon collisions make 35% of the scattering of those that carry the heat.", "Half of the heat is carried by phonons below 58 cm⁻¹, and nine tenths below 149, in a spectrum that reaches 2190 and whose widest gap runs from 1330 to 2055. Half is carried by free paths of over 5.8 nm, in modes that hold 0.54% of the heat capacity. Half is carried by phonons that are faster than 3.0 km/s, and half by those that live longer than 1.7 ps. These medians follow whichever modes still carry the heat, so more scattering can raise them.", "By frequency, in steps of 50 cm⁻¹ from zero, the shares of the heat are 41, 40, 9, 3, 2 and 2%, with 4% above 300. By branch, counted from the lowest at each wavevector, the first 6 carry 20, 32, 24, 4, 4 and 2%, and the other 66 together 13%.", "These are the 8 modes with the largest shares of the heat on this mesh of 210 wavevectors, each with its number of equivalent wavevectors, its frequency, speed and lifetime, and their joint share: branch 3 at q = (0, 0, 1/5), ×2, 47 cm⁻¹, 5.3 km/s, 5.6 ps, 5.3%; branch 2 at q = (0, 1/7, 0), ×2, 24 cm⁻¹, 3.3 km/s, 17 ps, 4.9%; branch 3 at q = (0, 1/7, 1/5), ×4, 64 cm⁻¹, 5.4 km/s, 2.4 ps, 3.9%; branch 1 at q = (0, 0, 1/5), ×2, 29 cm⁻¹, 3.3 km/s, 10 ps, 3.7%; branch 2 at q = (0, 0, 1/5), ×2, 29 cm⁻¹, 3.6 km/s, 7.5 ps, 3.3%; branch 3 at q = (0, 1/7, 0), ×2, 39 cm⁻¹, 5.3 km/s, 3.6 ps, 2.7%; branch 3 at q = (1/3, 0, 0), ×2, 73 cm⁻¹, 6.3 km/s, 1.7 ps, 2.6%; branch 2 at q = (1/3, 1/7, −1/5), ×4, 43 cm⁻¹, 3.4 km/s, 3.7 ps, 2.5%. The modes nearest Γ also stand for the longer waves that the mesh misses, so their shares, and those of the lowest frequencies, depend on the mesh. The four-phonon rates are sampled at random, so the lifetime and share of a mode that is scattered mostly that way can be far off.", "It would be 40% higher without four-phonon scattering, the same with one isotope of each element, and the same by relaxation times. Tunnelling between modes gives 46% of it, or 0.63 W/(m K), which is left out of the shares of the heat above. Our own correction for the longest sound waves, which phono3py's mesh samples poorly, gives 10% of the conductivity. In grains of 100 nm, whose walls scatter every phonon, it is 1.27 W/(m K), or 94% as much. That includes 0.63 W/(m K) of tunnelling, which was calculated again with the walls' scattering added to the modes' widths. Of the heat in those grains, tunnelling aside, half is carried below 62 cm⁻¹ and nine tenths below 165, and the lowest three branches carry 73%. With tunnelling, the conductivity within such a grain is 1.29 W/(m K) along a, 1.21 along b and 1.14 along c. Tunnelling isn't calculated again for the mean values without four-phonon scattering and with one isotope of each element, but is held at 0.63 W/(m K).", "By the fitted force constants, the lowest optical mode at Γ is 99 cm⁻¹, moving the atoms mostly along a, with 81% of its kinetic energy on Pr; and the lowest mode of the waves that double the cell, at the zone-boundary point q = (1, 0, 0), is 48 cm⁻¹, with 54% of its kinetic energy on Pr, 22% on N (18% on N1) and 16% on F (16% on F2). A mode can be low because its atoms are heavy, so these shares needn't show which atom is held most loosely.", "At 600 K its phonons are strongly damped. Heat then also shifts their frequencies, which is left out, and can change the value by a third or more. The widths and the four-phonon share may be too high, and the conductivity too low, since the crystal has stiff bonds, with phonons up to 2190 cm⁻¹, and where such bonds swing, as in a molecular ion, this method can overstate four-phonon scattering. The 4f levels of Pr, which scatter phonons and hold heat in a real crystal, are left out.", "A separate calculation of its harmonic spectrum, by frozen waves, found no imaginary mode at its own wavevectors."]}, "run_times": {"this_property": ["Drawing of randomly displaced supercells: 4 s on 4 vCPUs (Intel Xeon).", "Our DFT code, r²SCAN single point, 68 runs: from 7 s (72 atoms, 2×2×2 k-mesh) to 27 s (120 atoms, 6 k-points) on 16 vCPUs, summing to 17 min.", "Our DFT code, r²SCAN single point, 6 runs (72 atoms, 4 k-points): 19 to 22 s each on 4 vCPUs (AMD EPYC), summing to 2.0 min.", "Our DFT code, r²SCAN DFPT permittivity and Born charges with their ground state (24 atoms, 30 k-points, 240-point k-mesh for the field's response in a reduced basis): 5.2 min on 16 vCPUs (AMD EPYC).", "phono3py and FourPhonon, phonon Boltzmann transport with three-phonon scattering and randomly sampled four-phonon processes, after a fit of force constants to given forces (24 atoms, 210 three-phonon q-points): 4.0 min on 16 vCPUs (AMD EPYC).", "Together these used 7.1 vCPU-hours."]}}